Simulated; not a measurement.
{"formula": "CuInW2O8", "space_group": "C2/c", "property": "point defect", "of": {"defect": "Mg on Cu's site"}, "method": {"name": "HSE06 supercell at one k-point, with the atoms held where r²SCAN left them after a search in PBEsol, and corrected for its size", "program": "VASP 6.6.1, with our DFT code for the band gap and the permittivities, and pydefect 0.10.1 for the correction"}, "notes": ["Charges from +1 to −1 were calculated, in a supercell of 96 atoms whose images lie 9.9 Å apart. There, at one mean-value k-point, away from Γ, VASP relaxed ten defect structures with PBEsol, and then, with r²SCAN, the best at each charge that the defect held. A relaxation stops, often at its first step in the second functional, once it is predicted to gain under 4 meV more in the first or 8 meV in the second, and that gain is counted. One that runs out of steps may have up to 50 meV left. The size correction (after Kumagai and Oba) uses a static permittivity of 14 to 22 by axis.", "Only the nearest neighbours are listed, so longer bonds may be left out.", "A shallow level's depth isn't the hybrid's own, since the model takes its mass and permittivity from the study in r²SCAN.", "The remaining notes are on the crystal's structure and ground state.", "r²SCAN puts Cu's and Ag's filled d levels too high, so such a compound's gap is typically 0.8 to 1.5 eV too narrow, and can close."], "caution": "Some of these results are doubtful; see the notes after them.", "values": {"host_band_gap_eV": 1.68, "stable_charges": [1, 0], "further_charges_may_be_stable": true, "transition_levels": [{"charges": "+1/0", "above_valence_band_eV": 1.61, "below_conduction_band_eV": 0.07, "kind": "shallow donor"}]}, "structure": {"cell": {"a": 9.583, "b": 11.667, "c": 4.97, "beta": 91.46}, "sites": [["Cu", "4e", 0, 0.1554, 0.25], ["In", "4e", 0, 0.6619, 0.25], ["W", "8f", 0.2412, 0.0883, 0.7474], ["O", "8f", 0.1187, 0.1877, 0.5963], ["O", "8f", 0.1292, 0.3178, 0.1024], ["O", "8f", 0.1454, 0.4474, 0.5618], ["O", "8f", 0.1419, 0.0502, 0.0563]], "relaxed_in": "r²SCAN", "starting_structure": "a measured one from the Crystallography Open Database"}, "ground_state": {"method": "r²SCAN", "program": "our DFT code", "energy_above_hull_meV_per_atom": 0, "magnetic_order": "none"}, "notes_on_the_results": {"notes": ["VASP then ran HSE06 on two of the defect's structures and on the perfect cell, with the atoms held. Those are the states that were stable in r²SCAN or might become so, and the hybrid hasn't tested any other charge. The valence-band top is the perfect cell's highest level, moved by r²SCAN's step from its k-point to the true top, and the gap of 1.7 eV is HSE06's by our DFT code. These values leave out spin–orbit coupling, which hardly changes the ground state's gap.", "As the Fermi level rises through the gap, the defect's charge goes from +1 to 0. (+1/0) is shallow: no deeper state of its electron was found, and a hydrogen-like model with a calculated band mass of 1.6 free-electron masses binds it by roughly 0.068 eV. No negative state was found to be stable in the gap.", "Counting from the valence-band top, the study from r²SCAN's energies, in the same gap, has (+1/0) shallow, about 0.068 eV from the conduction-band bottom by a hydrogen-like model.", "At a charge of +1, it has 6 O at 2.06 to 2.24 Å, where Cu had 6 O at 2.07 to 2.39 Å.", "In HSE06 some of the charge is in a band at a charge of 0, so that state is left out.", "At a charge of −1 the extra electrons spread widely from each of the search's usual starting structures that settled in PBEsol, whose conduction band lies too low. So four distorted starting structures were relaxed again at a k-point where that band lies 0.29 eV higher. None gave a settled structure with those electrons localised in the gap. A DX centre isn't ruled out.", "These further numbers aren't settled. A state at a charge of 0 isn't counted, since some of the charge is in a band. If it is counted, then by HSE06's own states, at +1 and 0, (+1/0) lies 0.16 eV below the conduction-band bottom. The energy of so spread an electron depends on the cell. At its one k-point, the perfect crystal's lowest empty level lies 0.01 eV above the conduction-band bottom, and the electron gains up to 0.12 eV by exchange with itself."], "on_the_method": {"known_error": "Twenty donors' levels were 0.13 eV from measured ones on average, but the eight deeper than 0.1 eV were 0.3 off and the worst 1.2."}}, "run_times": {"this_property": ["Our DFT code, r²SCAN single point (24 atoms, 36 k-points): 14 s on 4 vCPUs (AMD EPYC).", "Our DFT code, HSE06 single point with band energies (24 atoms, 54 k-points, bands at 4 k-points): 4.3 min on 16 vCPUs (AMD EPYC).", "Our DFT code, r²SCAN single point with band energies (24 atoms, 90 k-points, bands at 4 k-points): 10 s on 16 vCPUs (AMD EPYC).", "Our DFT code, r²SCAN DFPT Γ-point phonons, permittivity and Born charges with their ground state (24 atoms, 80 k-points, further k-points of its own for the field's response): 4.9 min on 16 vCPUs (AMD EPYC).", "pydefect, finite-size charge corrections, 15 runs: 2 s each on 4 vCPUs, summing to 30 s.", "Its runs, timed or not, include those on the perfect crystal, and the semilocal search for the defect's structures."]}}